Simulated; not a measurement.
{"formula": "NiCO3", "space_group": "R-3c", "property": "the elastic constants, and the bulk, shear and Young's moduli", "method": {"name": "small strains, starting from the crystal as relaxed in optB88-vdW", "program": "VASP 6.6.1", "run_in": "optB88-vdW", "as_run": ["VASP strained the relaxed crystal, in optB88-vdW."], "by_quantity": ["bulk modulus: optB88-vdW, Hill's mean"], "in_general": "The cell is strained slightly along each independent direction, its atoms are relaxed, and the elastic constants are read from the stresses, in the ground state's own method and magnetic order. The moduli are Hill's means for a dense polycrystal at 0 K. They say how a perfect crystal gives at first, and nothing of when it yields or breaks. Our DFT code, VASP or ABINIT gives the forces and stresses, and our own scripts fit the constants to them. Outside our DFT code they also relax the atoms, and they correct VASP's stress for its cutoff."}, "notes": ["VASP strained the relaxed crystal, in optB88-vdW."], "structure": {"cell": {"a": 4.622, "c": 14.655}, "sites": [["Ni", "6b", 0, 0, 0], ["C", "6a", 0, 0, 0.25], ["O", "18e", 0.28, 0, 0.25]], "relaxed_in": "optB88-vdW", "starting_structure": "a measured one from the Crystallography Open Database"}, "values": {"bulk_modulus_in_GPa": 137, "shear_modulus_in_GPa": 72, "Young's_modulus_in_GPa": 185}, "notes_on_the_results": {"notes": ["Elastic constants in GPa (atoms relaxed under strains of about 1%, x along a and y in the plane of a and b): C₁₁ = 289, C₁₂ = 98.8, C₁₃ = 84.7, C₃₃ = 168, C₄₄ = 64.4, C₁₄ = 22.1.", "A polycrystal, by Hill's mean: bulk modulus 137 GPa, shear modulus 72.4 GPa, Young's modulus 185 GPa, Poisson's ratio 0.28."]}, "run_times": {"this_calculation": ["The learned potential PET-OMat, finite-difference Hessian to precondition DFT's relaxation, 5 runs (10 atoms): 10 to 11 s each on 4 vCPUs (AMD EPYC), summing to 52 s.", "VASP, optB88-vdW relaxation in a fixed cell for the elastic constants, 5 runs (10 atoms, 200 k-points, spin-polarised): from 4.0 min to 4.7 min (both of those: 3 steps) on 16 vCPUs, summing to 22 min.", "Together these used 5.9 vCPU-hours."]}}